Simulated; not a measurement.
{"formula": "Sb2Te3", "space_group": "P-3m1", "property": "Mössbauer parameters", "of": {"nucleus": "121Sb"}, "method": {"name": "r²SCAN+rVV10", "program": "dft", "known_error": "These runs use's own PAW data, which differ from the ground state's."}, "notes": ["The parameters are for atoms at rest. Velocities are for the γ ray of 37.13 keV. The coupling is eQVzz, for the ground level's tabulated quadrupole moment Q of −543 mb (Stone, IAEA, INDC(NDS)-0833, 2021).", "Spin–orbit coupling is left out, which can move the gradients at and beside Sb and Te. In our tests it moved some heavy elements' by next to nothing, and Bi's in Bi₂Se₃ by over half.", "The remaining notes are on the crystal's structure and ground state.", "Without spin–orbit coupling, a narrow gap in r²SCAN+rVV10 of a compound of Sb, Te, Hg or Tl can be too wide as well as too narrow.", "With spin–orbit coupling a gap in r²SCAN+rVV10 is usually too narrow, so it needn't be nearer the real one than the gap without."], "structure": {"cell": {"a": 4.267, "c": 10.584}, "sites": [["Sb", "2d", "1/3", "2/3", 0.1876], ["Te", "1a", 0, 0, 0], ["Te", "2d", "1/3", "2/3", 0.6514]], "relaxed_in": "r²SCAN+rVV10", "starting_structure": "a calculated one from the Open Quantum Materials Database"}, "values": {"sites": {"Sb": {"isomer_shift_mm_per_s": -6.15, "quadrupole_coupling_mm_per_s": -0.2, "Vzz_1e21_V_per_m2": 0.45, "asymmetry": 0, "Vzz_axis": "along c"}}}, "ground_state": {"method": "r²SCAN+rVV10", "program": "dft", "energy_above_hull_meV_per_atom": 0, "magnetic_order": "none"}, "notes_on_the_results": {"notes": ["By Löwdin's projections in the DFT code, Sb's valence shell holds 1.93 s and 2.75 p electrons, of which the p orbital along the axis of Vzz holds 0.91 electrons, and the two across it 0.92 each on average. These counts move charge from anions to cations, so they compare only between sites with like neighbours, and to about 0.03 electron. In our tests an imbalance of under 0.2 electron followed the gradient poorly. In a few test crystals an s electron was worth about −19 mm/s of shift, and a p electron +1.", "The isomer shift is against InSb, from the density at the nucleus by a straight line that is fitted to the measured shifts of 16 sites. How well it ranks similar crystals hasn't been tested."]}, "run_times": {"this_property": ["r²SCAN+rVV10 single point with electric field gradients (5 atoms, 2,888 k-points): 42 s on 4 vCPUs (Intel Xeon).", "r²SCAN+rVV10 single point with electric field gradients on a coarser k-mesh as a check (5 atoms, 1,125 k-points): 29 s on 4 vCPUs (Intel Xeon).", "r²SCAN+rVV10 single point (5 atoms, 243 k-points): 7 s on 4 vCPUs (AMD EPYC).", "Together these used 5.2 vCPU-minutes."]}}